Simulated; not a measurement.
{"formula": "CsBe2H5", "space_group": "P4_132", "property": "band gap under pressure", "method": {"name": "r²SCAN, from cells of slightly less and more volume with the shape and atoms relaxed, at 0 K", "program": "dft", "known_error": "In our tests of r²SCAN on nine mostly stiff crystals without moments, the gap's dE/d ln V was on average 1.0 eV from the measured one and its dE/dP 7 meV per GPa, though a soft crystal's error per GPa can be many times that."}, "notes": ["The remaining notes are on the crystal's structure and ground state.", "The gap in r²SCAN is typically 20 to 30% too narrow, by our tests."], "caution": "Some of these results are doubtful; see the notes after them.", "values": {"gap_slope_with_pressure_meV_per_GPa": 5.2, "gap_slope_with_log_volume_eV": -0.13, "least_direct_gap_slope_with_log_volume_eV": -0.5, "hydrostatic_bulk_modulus_GPa": 24.2}, "structure": {"cell": {"a": 7.37}, "sites": [["Cs", "4a", 0.375, 0.375, 0.375], ["Be", "8c", 0.0994, 0.0994, 0.0994], ["H", "8c", 0.759, 0.759, 0.759], ["H", "12d", 0.125, 0.0377, 0.2877]], "relaxed_in": "r²SCAN", "starting_structure": "a guess, made by putting other elements into another crystal's structure, and relaxing or resizing it with learned potentials"}, "ground_state": {"method": "r²SCAN", "program": "dft", "energy_above_hull_meV_per_atom": 0, "band_gap_eV": 5.66, "magnetic_order": "none"}, "notes_on_the_results": {"notes": ["With 2% less and more volume (steps of 0.02 in ln V), and the shape and atoms relaxed, the pressure changes by +0.50 and −0.47 GPa, which is a bulk modulus of 24.2 GPa.", "The r²SCAN gap changes by +1 meV when squeezed and by −4 meV when stretched, so dE/d ln V is −0.13 eV and dE/dP is 5.2 meV per GPa. The two sides differ, so that slope is rough.", "The least direct gap changes by +9 meV when squeezed and by −11 meV when stretched, so its dE/d ln V is −0.50 eV and its dE/dP is 20.5 meV per GPa.", "A slope of under 1 eV in the volume is within the method's error, so even its sign is unsure."]}, "run_times": {"this_property": ["r²SCAN relaxation in a fixed cell, 3 runs (32 atoms, 5×5×5 k-mesh): from 8 s (3 steps) to 17 s (4 steps) on 16 vCPUs (Intel Xeon), summing to 34 s.", "r²SCAN single point with band energies, 3 runs (32 atoms, bands at 20 k-points): from 9 s to 11 s (both of those: 3×3×3 k-mesh) on 16 vCPUs (Intel Xeon), summing to 31 s.", "Together these used 17 vCPU-minutes."]}}